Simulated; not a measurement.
{"formula": "V4W4Mo5", "space_group": "C2/m", "property": "orbital make-up of the electronic states", "method": {"name": "r²SCAN, with Löwdin's projections of the states", "program": "our DFT code", "known_error": "In our tests on 61 crystals, our DFT code and VASP agreed within 0.05 eV on a centre and 1 point on a share nine times in ten, but another choice of orbitals often changes a share by 10 to 60% of itself, and typically moves a centre by 0.1 eV, or by 0.3 for an early metal's d and 0.7 for a metal's p."}, "notes": ["Our DFT code projects the states on free atoms' orbitals, made orthogonal by Löwdin's method, and our own script averages over energy, so counts and shares are approximate.", "A shell's centre is the mean energy of the middle 80% of its filled states, over all its element's atoms, and its marks are the means around their 10% and 90% points. Its count includes its share of the bonds, so a formally empty shell has one too.", "Energies are from the Fermi level, and states are counted down to −17 eV. A shell may have gaps between its marks, so its centre is a mean and needn't be a level. Weight in a distant band can pull a mark far out, and the centre too.", "Densities of states are of both spins, and are converged to about 5%, except beside narrow peaks and in dips. Those at the Fermi level are averaged over about 0.1 eV, so beside a steep edge they take in its tail.", "The rest of the states lies in shells that aren't named, such as most elements' outer s, or in no orbital, as between the atoms. Most metals' empty p shells aren't projected on, so their neighbours' counts and shares take in part of that weight.", "These states are calculated without spin–orbit coupling, which would split W 5d."], "values": {"filled_shells": {"V 3d": {"electrons_per_atom": 3.9, "centre_eV": -1.57, "lower_mark_eV": -3.6, "upper_mark_eV": -0.4}, "W 5d": {"electrons_per_atom": 4.9, "centre_eV": -2.63, "lower_mark_eV": -4.5, "upper_mark_eV": -0.8}, "Mo 4d": {"electrons_per_atom": 5.3, "centre_eV": -2.7, "lower_mark_eV": -4.6, "upper_mark_eV": -0.9}}, "states_at_the_fermi_level_per_eV_per_atom": 0.48, "mean_states_per_eV_per_atom_in_ranges_from_the_fermi_level": {"−1.5 to 0 eV": 1.1, "−0.3 to 0 eV": 0.56, "0 to 0.3 eV": 0.45, "0 to 1.5 eV": 0.64}, "shares_at_the_fermi_level_percent": {"V 3d": 35, "Mo 4d": 26, "W 5d": 19, "the rest": 20}, "states_at_the_fermi_level_per_eV_per_atom_of_its_element": {"V 3d": 0.55, "W 5d": 0.3, "Mo 4d": 0.32}}, "structure": {"cell": {"a": 12.795, "b": 4.401, "c": 8.062, "beta": 120.97}, "sites": [["V", "4i", 0.0754, 0, 0.6878], ["V", "4i", 0.3871, 0, 0.4634], ["W", "4i", 0.1534, 0, 0.3875], ["W", "4i", 0.2324, 0, 0.0797], ["Mo", "2a", 0, 0, 0], ["Mo", "4i", 0.3057, 0, 0.7667], ["Mo", "4i", 0.462, 0, 0.1597]], "relaxed_in": "r²SCAN", "starting_structure": "a calculated one from the Alexandria database"}, "ground_state": {"method": "r²SCAN", "program": "our DFT code", "energy_above_hull_meV_per_atom": 34, "magnetic_order": "none"}, "notes_on_the_results": {"notes": ["Within 1.5 eV of the Fermi level the density of states, per eV and atom and averaged over about 0.1 eV, is highest (1.42) at −1.20 eV. Within 1.5 eV of the Fermi level it is lowest (0.44) at +0.30 eV."]}, "run_times": {"this_property": ["Our DFT code, r²SCAN single point with density of states (13 atoms, 9×9×9 k-mesh, 17×17×17 k-mesh for the density of states): 3.0 min on 16 vCPUs (AMD EPYC)."]}}